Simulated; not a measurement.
{"property": "adsorption energy", "adsorbate": "SiH(NMe2)3", "adsorbate_name": "tris(dimethylamino)silane", "adsorbate_formula": "C6H19N3Si", "surface": "a free monolayer of MoS₂", "series": ["Adsorption of the dimethylaminosilanes on a free monolayer of MoS₂, changing the number of amino groups", "Adsorption of SiH(NMe2)3 on layered materials, changing the material"], "definition": "The energy of the slab with one adsorbate, less those of the relaxed clean slab and the free adsorbate, so that a negative one means binding. It has no zero-point, thermal or spin–orbit term.", "method": "Plane-wave PAW DFT, with a dipole correction and Gaussian smearing of 0.01 eV, extrapolated to none. r²SCAN+rVV10 relaxed the slabs at a cutoff of 570 eV with a shifted 2×2 mesh. rev-vdW-DF2, RPBE-D3, HSE06-D3 and ωB97M-V are self-consistent single points on those structures, at 510 eV (570 for ωB97M-V). D3 is the dftd3 library's, with zero damping for RPBE and Becke–Johnson damping for HSE06. The free adsorbate is in a box, at Γ, relaxed from a conformer that the learned potential OrbMol chose. The DFT code's cutoffs are the middle of a smooth edge, and its single points have its search for lower electronic states. The slab's runs have no spin, and that with the adsorbate was tested for a magnetic state.", "slab": "The sheet has the bulk crystal's lattice, and one atom is held so that it can't drift. Its cell has 32 S and 16 Mo, and one adsorbate on one side, which is 0.72 per nm².", "search": "The learned potential PET-MAD with D3 and another learned potential proposed poses from 240 starts and 48 further moves. DFT took a few steps in 10 trials, and went on to relax 4. The search was for the whole molecule, and didn't look for its reactions, whose products may lie much lower. Starts were put in contact, so a barrier may lie between the gas and a structure here.", "known_errors": "Against 9 measured energies of hydrocarbons, N₂ and CO on graphite or graphene, r²SCAN+rVV10 passed our check. It missed them by 0.01 eV on average (3% of their mean), and changes between like cases by 0.02 eV (7%). The other methods' errors in the energies were 6% in rev-vdW-DF2 and 6% in RPBE-D3. None of those adsorbates had Si, so this case counts as unchecked. In 76 adsorptions of molecules on silicon and, less often, its oxide and nitride, mostly weak ones, the mean differences from our values corrected to CCSD(T) were 8% (0.05 eV) for r²SCAN+rVV10, 10% for rev-vdW-DF2, 12% for ωB97M-V, 15% for RPBE-D3 and 17% for HSE06-D3. In 70 random cases, two searches that were at least as thorough as this one differed by over 0.05 eV in five (by up to 1.2 eV, or about 50%), and in a sixth only one of them found a minimum with the molecule whole. So a lower structure is missed in a few per cent or more. In 25 cases, 1.3 to 2 times the area moved the energy by 0.02 eV on average (1%), and 0.19 at most. In 27 cases on nine crystalline faces, a slab half as thick again moved it by 0.01 eV on average (1%) and 0.08 at most, but on rutile TiO₂(110) the thickness moved it by up to 0.3 eV (12%).", "adsorption_energy_eV": {"r²SCAN+rVV10": -0.59, "rev-vdW-DF2": -0.59, "RPBE-D3": -0.68, "HSE06-D3": -0.89, "ωB97M-V": -0.74}, "agreement": "The 5 functionals agree on the sign. They span 0.30 eV, or 51% of r²SCAN+rVV10's value.", "log10_of_the_desorption_rate_per_s": {"about": "Only an estimate, which takes the binding energy for the barrier. Its prefactor of 1e16 per second is assumed, and could be off by two or three powers of ten. Each 0.1 eV of error in the energy is about another, and r²SCAN+rVV10 mostly binds too strongly, so the true rate is probably higher, and may lie outside the range. A reaction may come first.", "150 °C": {"r²SCAN+rVV10": 9, "range_over_the_functionals": [5, 9]}, "300 °C": {"r²SCAN+rVV10": 11, "range_over_the_functionals": [8, 11]}}, "in_r²SCAN+rVV10": {"geometry": {"about": "A bond here is a distance within 0.4 Å of the sum of two covalent radii, or 0.3 Å with H.", "binding": "No atom of it is within bonding distance of the surface, and it has no ordinary hydrogen bond.", "pair_that_comes_nearest_to_a_bond_ang": {"adsorbate H to surface S": 2.78}, "height_of_its_lowest_C_over_the_outermost_S_ang": 3.39, "largest_move_in_the_slab_but_for_H_ang": {"S": 0.02}, "shortest_distance_to_its_periodic_images_ang": 6.08}, "parts_of_the_energy_eV": {"straining_the_slab": 0.0, "straining_the_adsorbate": 0.03, "between_its_periodic_images_without_the_slab": -0.01, "joining_the_two_in_those_shapes": -0.61}, "rVV10's_term_within_the_whole_eV": -0.5, "bader_charges_e": {"net_on_the_adsorbate's_atoms": 0.02}, "dipole_of_the_free_adsorbate_debye": 0.69, "shift_of_the_vacuum_level_on_adsorption_eV": -0.33, "structure": {"about": "In Å, from the slab's nearest atom, with z along the outward normal.", "cell_ang": [[12.693, 0.0, 0.0], [-6.346, 10.992, 0.0], [0.0, 0.0, 24.0]], "adsorbate": ["Si 0.83 1.34 3.44", "H 1.47 0.95 2.16", "C 1.05 -1.42 3.69", "N 0.45 -0.18 4.15", "C -0.25 -0.32 5.40", "H 1.75 -1.83 4.42", "H 1.59 -1.25 2.76", "H 0.28 -2.18 3.50", "H -0.68 0.64 5.71", "H 0.41 -0.67 6.21", "H -1.08 -1.04 5.32", "C -1.96 1.60 3.40", "N -0.65 2.22 3.41", "C -0.73 3.67 3.39", "H -1.87 0.52 3.32", "H -2.55 1.96 2.54", "H -2.53 1.85 4.31", "H -1.33 4.02 2.54", "H 0.27 4.10 3.31", "H -1.21 4.06 4.30", "C 1.80 3.09 5.38", "N 1.99 2.39 4.13", "C 3.35 2.47 3.64", "H 0.76 2.99 5.71", "H 2.02 4.16 5.29", "H 2.44 2.69 6.18", "H 4.08 2.07 4.37", "H 3.46 1.91 2.71", "H 3.64 3.51 3.43"], "nearest_atoms_of_the_slab": ["S 0.00 0.00 0.00", "S 1.60 2.76 0.00", "S -1.57 2.75 -0.01", "S 3.18 0.01 0.01", "S 4.77 2.75 0.00", "S 1.60 -2.75 0.00", "S 0.01 5.50 0.00", "S -3.16 0.00 0.00", "S -4.74 2.75 0.00", "S -3.16 5.50 0.00", "Mo 1.59 0.92 -1.54"]}}, "orbital_levels_from_the_vacuum_eV": {"about": "A thin slab's edges differ from a thick crystal's, and may be those of either face. An empty level within 1.2 eV of the vacuum is left out.", "r²SCAN+rVV10": {"clean_slab_over_the_whole_zone": {"highest_filled": -6.16, "lowest_empty": -4.4}, "free_adsorbate": {"highest_filled": -4.91}, "clean_slab_on_the_mesh": {"highest_filled": -6.19, "lowest_empty": -4.34}, "with_the_adsorbate_on_the_mesh": {"highest_filled": -4.76, "lowest_empty": -4.01, "shares_of_those_on_the_adsorbate": [1.0, 0.0]}}, "HSE06": {"clean_slab_over_the_whole_zone": {"highest_filled": -6.38, "lowest_empty": -4.23}, "free_adsorbate": {"highest_filled": -5.6}, "clean_slab_on_the_mesh": {"highest_filled": -6.44, "lowest_empty": -4.16}, "with_the_adsorbate_on_the_mesh": {"highest_filled": -5.43, "lowest_empty": -3.88, "shares_of_those_on_the_adsorbate": [1.0, 0.0]}}}, "runs_below": "They are those on the slab with its adsorbate, and any that ran out of memory. The references' had like inputs, and are left out with their warnings. The first steps were stopped after six on purpose, which the DFT code can call a failure.", "run_times": ["relaxations with a learned potential, and not DFT (77 atoms): 26 s on one shared H100.", "search for poses with the learned potential PET-MAD-S 1.6.0 and D3 (77 atoms): 993 s on 16 vCPUs (AMD EPYC).", "r²SCAN+rVV10 first steps from several poses in the DFT code, 3 runs (77 atoms): 353 to 674 s each on 8 vCPUs (AMD EPYC).", "r²SCAN+rVV10 relaxation, 3 runs (77 atoms): 62 to 77 s each on 8 vCPUs (AMD EPYC).", "r²SCAN+rVV10 single point, 2 runs (77 atoms): 685 to 687 s each on 8 vCPUs (AMD EPYC).", "rev-vdW-DF2 and RPBE single points (77 atoms): 75 s on 8 vCPUs (AMD EPYC).", "HSE06 single point (77 atoms): 21 s on one H200.", "ωB97M-V single point (77 atoms): 44 s on one H200."]}